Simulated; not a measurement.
{"formula": "AgAuZnAl", "space_group": "F-43m", "property": "plasma frequency and Fermi velocity", "method": {"name": "r²SCAN", "program": "The DFT code and BoltzTraP2 26.3.1", "known_error": "In our tests on 28 metals, its plasma frequencies missed the measured ones by 13% in the median and were mostly too high, most of all in the magnets Fe and FeSn, at 1.7 and 2.6 times the measured."}, "notes": ["BoltzTraP2 interpolated the bands from 120 irreducible k-points. The sums over the Fermi surface are at 300 K, without spin–orbit coupling. The plasma frequency is Drude's, unscreened. All electrons are taken to have one mean free path λ, which isn't calculated. Correlations that make electrons heavier are left out."], "values": {"plasma_frequency_eV": 8.42, "rms_fermi_velocity_1e5_m_per_s": 15.4, "resistivity_times_mean_free_path_1e-16_ohm_m2": 10.7}, "structure": {"cell": {"a": 6.31}, "sites": [["Ag", "4a", 0, 0, 0], ["Au", "4b", 0.5, 0.5, 0.5], ["Zn", "4c", 0.25, 0.25, 0.25], ["Al", "4d", 0.75, 0.75, 0.75]], "relaxed_in": "r²SCAN", "starting_structure": "a calculated one from the Alexandria database"}, "ground_state": {"method": "r²SCAN", "program": "dft", "energy_above_hull_meV_per_atom": 89, "magnetic_order": "none"}, "notes_on_the_results": {"notes": ["On their own k-mesh, these sums have 0.18 states per eV and atom at the Fermi level."]}, "run_times": {"this_property": ["r²SCAN single point with band energies, 3 runs (4 atoms, 9×9×9 k-mesh): from 6 s (bands at 56 k-points) to 15 s (bands at 320 k-points) on 4 vCPUs (AMD EPYC), summing to 28 s.", "BoltzTraP2, band interpolation and Boltzmann transport, 2 runs (4 atoms, 4 bands): 8 s (56 irreducible k-points) and 9 s (120 irreducible k-points) on 4 vCPUs (Intel Xeon).", "Together these used 3.0 vCPU-minutes."]}}